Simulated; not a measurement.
{"film": "amorphous In–Ga–Zn oxide (In:Ga:Zn = 3:2:1)", "defect": "an oxygen vacancy", "method": "Plane-wave PAW DFT in VASP 6.6.1, with the potentials In_d, Ga_d_GW, Zn, O and H, at 450 eV, in a periodic amorphous cell of about 72 metal atoms, made self-consistent at the one k-point (¼, ¼, ¼). Each run begins with a rough one in PBEsol, which in a charged cell gives a BRMIX warning, as it starts from neutral atoms. Every run is a single point at a structure that r²SCAN relaxed in our DFT code, in a cell that a learned potential had quenched. A defect's structure is a minimum from a search about one site. It needn't be the lowest there, nor its charge the stable one. The cell has one defect for about 100 O, and a uniform background cancels any charge. Its O are matched to the perfect film's by the least movement, which also names any vacant site, and a distance from the defect is from the nearest of that site and its H. r²SCAN and LAK are meta-GGAs, and HSE06 is a screened hybrid. A quadrupole coupling, as NMR sees it, is C_Q = eQV_zz/h, where V_zz is the largest principal value in size of the electric field gradient at the nucleus, with the atoms at rest and no spin. η is that tensor's asymmetry, from 0 to 1, and near 1 the sign of C_Q means little. Q is 2.85783 for ²H, −25.58 for ¹⁷O, 772 for ¹¹⁵In, 107 for ⁷¹Ga and 122 for ⁶⁷Zn, in mb (Pyykkö, Mol. Phys. 116, 1328, 2018), the last good to 8%. The cores are frozen, so their polarisation is left out. The atoms described are any H, any hydroxyl's O, the nearest metal to any H on metal and, where electrons are trapped, the nearby metal or pair of metals whose spheres gain most s electrons in r²SCAN. Beside an H, those must also match the metals that hold the electrons in our DFT code. If that leaves no O or no metal, the most changed one is added, which is that within 4 Å whose 1s level the defect moves most, up or down. In, Ga and Zn count as bonded to O within 2.65, 2.35 and 2.5 Å, and to H within 2.45, 2.2 and 2.25, and H to O within 1.3.", "film's_making": "The film is modelled by 8 cubic, periodic and stoichiometric cells of 174 atoms, with no surface and no hydrogen of their own. A learned potential cooled each from a melt, at 10 K/ps from 1,900 to 700 K, at no pressure. r²SCAN relaxed the cells to zero pressure, though a cube keeps a shear stress of about 1 GPa, and aged them: it put a vacancy (neutral, and +2) or a proton at each O, or a hydride beside each metal atom, relaxed, undid that and relaxed again, and kept any form that was over 0.04 eV lower with no O–O or metal–metal bond. A wider search can still find lower ones. A sputtered or ALD film isn't made so, and its structure may differ.", "known_errors": "Against PySCF's r²SCAN with all electrons in 11 small molecules, the gradients at In, Ga and Zn were on average 10 to 12% too small with the usual potentials, and 2 to 4% with semicore ones, which free the next s and p shells. With either they were about 4% too small at O, and 3% too large at H. In four cells of amorphous InGaZnO₄, semicore potentials raised In's by 10%, Ga's by 9% and Zn's by 4%. No value here is corrected for that. In five defects' cells with the usual potentials, a cutoff of 600 eV or four k-points moved an element's in r²SCAN by under 1% on average. No larger cell was tried, and no second code has repeated a film.", "lab_check": "Against seven measured couplings of Zn, Ga and O in crystalline oxides and hydroxides, r²SCAN's median miss was 20%, which misses our bar of 15%, LAK's 20% and HSE06's 18%. r²SCAN's were 20 to 26% too small at three Ga, 43% at the one Zn, and up to 17% too large at three O. With semicore potentials, which we tried afterwards, its median miss was 18%. We found none at In or H, or in a film.", "series": "Quadrupole couplings: oxygen vacancies in amorphous In–Ga–Zn oxide (In:Ga:Zn = 3:2:1)", "cell": {"name": "cell 8, site 85", "atoms_with_no_defect": "In36 Ga24 Zn12 O102", "side_Å": 13.08, "film's_density_g/cm³": 6.15}, "charge": "+2", "metals_about_the_vacant_site_in_the_perfect_film": "In4", "atoms_within_4_Å_of_the_defect_or_described_below,_by_their_numbers_in_this_cell,_xyz_in_Å": "the vacant site: 0.00 0.00 0.00; In 25: 0.99 0.05 -2.11; In 28: 1.96 0.94 1.16; O 85: -1.73 -0.38 1.81; O 127: 2.48 0.26 -0.67; O 100: 1.21 -0.75 2.15; In 3: -2.61 0.30 -0.02; In 1: -0.43 -2.12 1.97; O 156: -1.91 2.24 0.55; O 139: -2.41 -1.52 -0.95; O 162: 0.67 2.28 -1.95; O 147: 0.66 2.23 2.19; O 112: 0.02 -3.19 0.15; In 34: -1.23 1.51 2.56; O 163: -0.76 0.42 -3.22; O 79: 1.31 -1.90 -2.84", "nuclei": [{"nucleus": "¹⁷O of atom 127", "is": "the most changed O within 4 Å", "neighbours_(and_how_many_O_each_metal_has)": "In at 2.02 Å (4 O), In at 2.07 Å (5 O), In at 2.19 Å (5 O)", "from_the_defect_Å": 2.58, "in_the_perfect_film": "In at 2.06 Å (5 O), In at 2.07 Å (5 O), In at 2.15 Å (6 O)", "moved_from_there_Å": 0.23, "in_the_perfect_film_in_r²SCAN": {"C_Q_MHz": -4.42, "η": 0.78}, "C_Q_MHz": {"r²SCAN": 6.13, "LAK": 5.7, "HSE06": 6.38}, "η": {"r²SCAN": 0.34, "LAK": 0.34, "HSE06": 0.35}}, {"nucleus": "¹¹⁵In of atom 25", "is": "the most changed metal within 4 Å", "neighbours": "O at 2.07, 2.10, 2.11, 2.11 and 2.26 Å; nearest metal Ga at 2.91 Å", "from_the_defect_Å": 2.33, "in_the_perfect_film": "O at 2.10, 2.15, 2.16, 2.19, 2.20 and 2.34 Å; nearest metal Ga at 3.00 Å", "moved_from_there_Å": 0.25, "in_the_perfect_film_in_r²SCAN": {"C_Q_MHz": 180, "η": 0.84}, "C_Q_MHz": {"r²SCAN": 211, "LAK": 206, "HSE06": 228}, "η": {"r²SCAN": 0.77, "LAK": 0.78, "HSE06": 0.76}}], "other_atoms_within_4_Å": {"columns": "the atom (and its neighbours), its distance from the defect in Å, C_Q in MHz in the perfect film in r²SCAN, the same here in r²SCAN, LAK and HSE06, and η here in r²SCAN", "rows": ["In 28 (4 O, was 5 O) 2.46 282 -272 -268 -290 0.71", "O 85 (In4) 2.54 -1.95 -1.17 -1.07 -1.29 0.41", "O 100 (In2Ga, was In3Ga) 2.58 -1.97 3.83 3.47 4.11 0.36", "In 3 (5 O, was 6 O) 2.63 273 310 305 326 0.22", "In 1 (6 O) 2.92 208 199 197 209 0.33", "O 156 (In3) 2.99 -5.15 5.03 4.60 5.29 0.94", "O 139 (In2Ga) 3.00 4.58 4.34 4.00 4.61 0.45", "O 162 (InGa2) 3.08 5.28 5.47 5.11 5.64 0.42", "O 147 (In3Zn) 3.19 -1.11 -2.46 -2.36 -2.58 0.93", "O 112 (In4) 3.20 2.90 -2.71 -2.46 -2.90 0.83", "In 34 (5 O) 3.22 -140 115 114 122 0.74", "O 163 (In2GaZn) 3.34 1.70 -2.68 -2.48 -2.86 0.78", "O 79 (In3) 3.66 4.37 5.14 4.74 5.41 0.29"]}, "run_times": ["r²SCAN ground state, with core levels and field gradients, in VASP, 2 runs (173 to 174 atoms): 557 to 703 s each on 16 vCPUs (Intel Xeon).", "LAK ground state, with core levels and field gradients, in VASP (173 atoms): 672 s on 16 vCPUs (Intel Xeon).", "HSE06 ground state, with core levels and field gradients, in VASP (173 atoms): 2,856 s on 16 vCPUs (AMD EPYC)."]}